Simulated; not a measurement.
{"formula": "CoSi2", "space_group": "Fm-3m", "property": "dilute substitutional solute", "of": {"solute": "La"}, "method": {"name": "r²SCAN supercell, relaxed in a fixed cell and corrected for its strain", "program": "dft", "known_error": "In pure non-magnetic metals, plain r²SCAN missed 22 measured heats of solution by 0.13 eV on average and up to 0.5, 32 changes of volume by 0.6 Å³ and up to 3.8, with transition metals' the worst, and 18 bindings with a vacancy by 0.07 eV and up to 0.2, and all three heats at saturation were 0.3 to 0.7 eV too high; no compound was checked."}, "notes": ["One atom of La took the place of one of Si or Co in a supercell of 60 atoms that repeats every 9.9 Å, and the atoms were relaxed in the fixed cell. Each of two unlike sites was calculated.", "No site between the atoms was calculated. Each relaxation kept its starting symmetry, so a lower form with less would have been missed. Zero-point motion and the entropy of vibrations are left out."], "caution": "Some of these results are doubtful; see the notes after them.", "values": {"heat_of_solution_from_its_element_eV": null, "heat_of_solution_at_saturation_eV": null, "change_of_volume_Å3_per_solute_atom": null, "strongest_binding_with_a_neighbouring_vacancy_that_is_not_rare_at_that_chemical_potential_eV": null}, "structure": {"cell": {"a": 5.315}, "sites": [["Co", "4a", 0, 0, 0], ["Si", "8c", 0.25, 0.25, 0.25]], "relaxed_in": "r²SCAN", "starting_structure": "a measured one from the Crystallography Open Database"}, "ground_state": {"method": "r²SCAN", "program": "dft", "energy_above_hull_meV_per_atom": 0, "magnetic_order": "none"}, "notes_on_the_results": {"notes": ["With the La on Co, a check fails. The electrons or holes that it frees crowd the bands of so small a supercell, which can make its energy far too high. So the numbers below are only as calculated, and none counts as a value.", "Its heat of solution on Si is 3.19 eV, counted from double hcp La (space group P6_3/mmc). That is for the growth of the host that favours the solute most, with a chemical potential, counted from the element at 0 K, of −0.25 eV for Si, in equilibrium with solid CoSi from the Materials Project. It would be 3.58 eV on Co, in the growth that favours each. So those differences aren't site preferences. In a growth in which the host is poorest in Si, the La prefers the site of Si to that of Co by 0.88 eV. In a growth in which the host is poorest in Co, the La prefers the site of Si to that of Co by 0.14 eV. At saturation the heat on Si is 4.84 eV, with chemical potentials, counted from the elements at 0 K, of −1.65 eV for La and −0.25 eV for Si, in equilibrium with solid CoSi from the Materials Project and solid LaCoSi₃ from the Materials Project. The higher that is, the less dissolves.", "Relaxing moves the nearest atoms: 4 Co by 0.13 Å outwards on average; 6 Si by 0.20 Å outwards on average. By the cell's stress and the host's bulk modulus, each atom of La would swell the crystal by 19.7 Å³, or 158% of a mean atom's volume. For the fixed cell's strain, 0.21 eV has been taken off its energy there. For so large a misfit, larger cells changed the heats by up to 0.2 eV in our tests. No moment was put on the solute.", "Its binding energy with a vacancy of Co at 2.30 Å is 1.83 eV, so they attract. There the La, which is on Si, moves 0.81 Å towards the empty site, which is 35% of the way. With other neighbours it is 2.42 eV for Si at 2.66 Å. Each is counted from the solute and the vacancy in cells of their own, with every cell corrected for its strain. With the vacancy of Co at 2.30 Å, the La has gone 35% of the way to that site, and the pair might part more easily by leaving it there. A lone vacancy takes 1.30 eV on Co and 2.09 eV on Si, in the growth for which the heat of solution is given. A kind that takes over 0.3 eV more than the cheapest is rare, and its binding doesn't count."]}, "run_times": {"this_property": ["Choice of a supercell: 4 s on 16 vCPUs (Intel Xeon).", "r²SCAN single point, 7 runs: from 14 s (3 atoms, 3,840 k-points) to 9.5 min (59 atoms, 192 k-points) on 4 vCPUs, summing to 16 min.", "r²SCAN single point, 8 runs: from 21 s (60 atoms, 3×3×3 k-mesh, spin-polarised) to 5.0 min (59 atoms, 192 k-points) on 16 vCPUs, summing to 15 min.", "r²SCAN relaxation in a fixed cell, 9 runs (3×3×3 k-mesh): from 29 s (60 atoms, 8 steps) to 1.8 min (59 atoms, 11 steps) on 16 vCPUs (AMD EPYC), summing to 8.2 min.", "r²SCAN relaxation in a fixed cell (59 atoms, 3×3×3 k-mesh, 4 steps): 3 s on one H100 GPU.", "r²SCAN relaxation in a fixed cell, 2 runs (60 atoms, 3×3×3 k-mesh): 65 s (5 steps) and 79 s (4 steps) on 4 vCPUs.", "Together these used 7.4 vCPU-hours and 3 s of an H100.", "Its runs, timed or not, include those on the perfect crystal, but not any shared ones behind its elements' energies and its competing phases."]}}